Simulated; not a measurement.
{"formula": "Ca2Pd3Au", "space_group": "R-3m", "property": "relaxed structure and formation energy", "method": {"name": "r²SCAN", "program": "dft", "known_error": "On alloys and other crystals with few anions or none in our tests, it missed measured formation enthalpies by 0.05 eV per atom and volumes by 1.5% on average. Its competing phases and elements may have used one too. Put on one zero, their energies agreed within 0.13 meV per atom in nine of ten, but about one magnetic run in fifty ended in another state."}, "notes": ["A learned potential took the relaxation's first steps, and DFT finished it. No distortion of lower symmetry was looked for, except any that an order of spins or orbitals brings, so the crystal may be unstable against one.", "The values with spin–orbit coupling rest on a further run, with no atom moved. All the others leave it out.", "The hull is built from a list of measured and predicted phases of these elements, in the same method. Most of those were relaxed by a learned potential and then loosely by DFT, which in a few left the potential's cell as it was.", "In our tests the cohesive energies of 22 transition metals missed by 0.4 eV per atom on average, and a compound carries its elements' errors in proportion.", "The states at the Fermi level are averaged over about 0.1 eV.", "The formation energy is relative to fcc Ca, fcc Pd (ferromagnetic in r²SCAN, unlike the real metal; the moments lower that metal by about 10 meV per Pd atom) and fcc Au.", "Our list of phases has no other structure of this formula, so none was compared."], "structure": {"cell": {"a": 5.49, "c": 13.346}, "sites": [["Ca", "6c", 0, 0, 0.3757], ["Pd", "9d", 0.5, 0, 0.5], ["Au", "3a", 0, 0, 0]], "relaxed_in": "r²SCAN", "before_relaxation": {"source": "a calculated one, made by putting other elements into a structure from the Materials Project or the Crystallography Open Database and relaxing it with the learned potential PET-OMat", "space_group": "R-3m", "cell": {"a": 5.553, "c": 13.375}, "sites": [["Ca", "6c", 0, 0, 0.3753], ["Pd", "9d", 0.5, 0, 0.5], ["Au", "3a", 0, 0, 0]]}}, "values": {"formation_energy_eV_per_atom": -0.747, "energy_above_hull_meV_per_atom": 0, "cohesive_energy_eV_per_atom": 4.06, "band_gap_eV": 0.0, "states_at_fermi_level_per_eV_per_atom": 0.39, "unenhanced_sommerfeld_coefficient_mJ_per_K2_per_mol_of_atoms": 0.91, "density_g_per_cm3": 8.53, "volume_Å3_per_atom": 19.35, "magnetic_order": "none", "formation_energy_with_spin_orbit_eV_per_atom": -0.752, "band_gap_with_spin_orbit_eV": 0.0, "states_at_fermi_level_with_spin_orbit_per_eV_per_atom": 0.4, "dimensions_of_bonding": 3, "is_polar": false, "nearest_neighbours_Å": {"Pd–Au": 2.73, "Ca–Pd": 3.21}, "neighbours": {"Ca": "9 Pd at 3.21 Å, 3 Au at 3.22 Å and 4 Ca (1 at 3.32 and 3 at 3.37 Å)", "Pd": "2 Au at 2.73 Å, 4 Pd at 2.75 Å and 6 Ca at 3.21 Å [icosahedron]", "Au": "6 Pd at 2.73 Å and 6 Ca at 3.22 Å [icosahedron]"}, "lowest_mixture_of_other_formulas": [{"formula": "CaPd2", "space_group": "Fd-3m", "share_of_atoms": 0.5, "formation_energy_eV_per_atom": -0.716, "structure_is_from": "the Materials Project"}, {"formula": "CaPdAu", "space_group": "Imma", "share_of_atoms": 0.5, "formation_energy_eV_per_atom": -0.75, "structure_is_from": "Alexandria"}], "energy_above_that_mixture_meV_per_atom": -14}, "notes_on_the_results": {"notes": ["The relaxed crystal is itself among the listed phases, one from Alexandria.", "No lower state came from starting with parallel spins."]}, "run_times": {"relaxation_and_ground_state": ["r²SCAN single point, 5 runs (6 atoms): from 6 s (7×7×7 k-mesh, light settings) to 15 s (9×9×9 k-mesh) on 4 vCPUs (AMD EPYC), summing to 44 s.", "r²SCAN relaxation (6 atoms, 7×7×7 k-mesh, 4 steps): 15 s on 4 vCPUs (AMD EPYC).", "r²SCAN relaxation (6 atoms, 9×9×9 k-mesh, 4 steps): 14 s on 16 vCPUs (AMD EPYC).", "r²SCAN single point with band energies (6 atoms, 7×7×7 k-mesh, bands at 189 k-points): 22 s on 4 vCPUs (AMD EPYC).", "r²SCAN single point with density of states (6 atoms, 243 k-points, 1,944-point k-mesh for the density of states): 18 s on 4 vCPUs (AMD EPYC).", "r²SCAN+SOC single point with density of states (6 atoms, 243 k-points, 1,944-point k-mesh for the density of states): 17 s on 16 vCPUs (AMD EPYC).", "Together these used 15 vCPU-minutes."]}}